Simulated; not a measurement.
{"film": "porous organosilicate glass (SiCOH) with two methyl groups to three Si", "guest": "Be", "charge": "0", "method": "Plane-wave PAW DFT in our DFT code, at Γ, in fixed periodic cells with one added atom of the guest. Many starts were proposed by a learned potential, and r²SCAN found every structure here, with a cutoff of 330 eV, coarse grids and a held total spin. Energies are single points at those structures, with a free spin and the program's search for lower electronic states, in r²SCAN, r²SCAN+rVV10 and PBEsol at 570 eV, and in HSE06 and DD-PBE0 at 510 eV. (The cutoffs are smooth, and the program's warnings quote their upper ends, 10% higher.) Another method may prefer another site, spin or path than r²SCAN's. DD-PBE0 is PBE0 with 1/ε∞ of exact exchange, here 0.54. A full shell with a wide gap was tested for a magnetic state only in r²SCAN. There is no spin–orbit coupling, and no thermal or zero-point term. A cell's highest filled and lowest empty Kohn–Sham levels are given where they lie at the guest, shifted for its images, which can put them outside the gap.", "cells": "The film is modelled by 5 periodic cells, with no surface, which were chosen from 12 for a low energy and a wide gap. Each was built from chosen groups, with no dangling bond, by Wooten, Winer and Weaire's bond switching on our own rough springs, at a chosen 1.12 g/cm³ and around a pore about 1 nm wide, so its chemistry is assumed, and a deposited film has more defects. The learned potential PET-MAD-S 1.6 then relaxed each, with or without a brief anneal, and kept whichever of 50 or more local disturbances lowered it, and r²SCAN+rVV10 relaxed it to zero stress. This record uses 3 of them.", "check_against_measurements": "This film and charge haven't been checked. In the method's main check, which it missed, singly charged ions' barriers in SiO₂ and As₂Se₃ were about a quarter too low. Six looser comparisons were from 56% too low to 31% too high, and four disputed or doubtful measurements were missed by factors of 2 to 9.", "known_errors": "Cells' barriers scatter by a median 21% of their mean. A missed chain leaves a barrier too high, and a missed site too low. Searched twice as hard from another seed, 11 barriers under 2.8 eV moved by a mean of 7% (37% at worst). Higher ones are usually too high: 11 moved by a mean of 12% (39% at worst), mostly downwards. The RPA, at r²SCAN's structures, differed from 113 full shells' barriers by a mean of 4%, and VASP's r²SCAN from 14 barriers by 1%. In cells four times as large, 9 barriers at charge +1 moved by a mean of 1.4%, and 3 other saddles weren't found again. Real films have rarer and deeper traps, and other defects, than a few small cells do.", "film_alone": {"atoms_in_a_cell": {"Si": 27, "C": 18, "O": 45, "H": 54}, "density_g_per_cm3": 1.29, "r²SCAN_permittivity_at_Γ_as_a_median_of_three_cells": {"static": 2.59, "optical": 1.85}, "gap_at_Γ_eV": {"r²SCAN": 6.39, "r²SCAN+rVV10": 6.26, "PBEsol": 5.65, "HSE06": 7.02, "DD-PBE0": 10.24}}, "definitions": "A cell's barrier is the highest top on the lowest chain of hops found that takes the guest from its lowest site to a site at least 10 Å away, and counts from the lowest site. The search, in r²SCAN, pulled the guest from the low sites in many directions, ran elastic bands between some of them, converged the saddles that mattered, and relaxed to both sides of each. The other methods were run only at the first site and r²SCAN's one or two highest tops, so they can miss their own highest. It's that atom's own barrier, with no field and no other defect. The charge is the whole cell's, and the barrier has no correction for its images. The film's strain energy is that of its atoms as they stand, with the guest taken away, over the untouched film. Its lasting change compares the last site with the first, each emptied and relaxed. Two of the film's atoms count as bonded up to 0.33 Å over their covalent radii's sum, unless both are Si, Ge, B or P and they share two or more N, O or C neighbours. A bond is listed as broken or made only if their distance also changes by over 0.5 Å, and a metal's contacts with metals, Si or Ge aren't listed.", "this_charge's_mean_energy_over_the_stablest_at_mid-gap_eV": {"r²SCAN": 0.0, "HSE06": 0.0}, "mean_barrier_eV": {"r²SCAN": 2.88, "r²SCAN+rVV10": 2.85, "PBEsol": 2.61, "HSE06": 2.91, "DD-PBE0": 3.03}, "methods_spread_percent_of_r²SCAN's": 15, "methods_agree_on_the_cells'_order": false, "rates": {"about": "log₁₀ of the rate a second of such a move, from each method's mean barrier, with an assumed prefactor of 10¹³ a second, no field, and the film and the charge unchanged. An error of 0.2 eV is 1.5 powers of ten at 400 °C.", "100 °C": {"r²SCAN": -25.9, "r²SCAN+rVV10": -25.5, "PBEsol": -22.3, "HSE06": -26.3, "DD-PBE0": -27.9, "r²SCAN's_slowest_and_fastest_cells": [-29.1, -24.1]}, "400 °C": {"r²SCAN": -8.6, "r²SCAN+rVV10": -8.3, "PBEsol": -6.5, "HSE06": -8.8, "DD-PBE0": -9.7, "r²SCAN's_slowest_and_fastest_cells": [-10.3, -7.6]}}, "by_cell": {"cell 1": {"search": "7 paths that a learned potential proposed, 437 pulls (35 of them drawing together atoms of the film that had lost a bond) and 15 bands met 286 sites and 30 converged saddles, in 26,172 force calls, of which the last 3,789 gained little or nothing.", "barrier_eV": {"r²SCAN": 2.77, "r²SCAN+rVV10": 2.71, "PBEsol": 2.5, "HSE06": 2.87, "DD-PBE0": 2.96}, "r²SCAN": {"lowest_site": {"film's_bonds_changed": {"broken": {"Si–O": 2, "C–H": 1}, "made": {"Si–C": 1, "Si–H": 1}}, "neighbours_Å": "O 1.47, O 1.49, O 1.69", "guest's_Bader_charge_e": 1.76, "cell's_moment_μB": 0, "highest_filled_level": {"over_the_film's_valence_edge_eV": 0.34, "share_on_the_guest": 0.02}, "film's_strain_energy_eV": 9.37, "atoms_within_3.6_Å_of_the_guest_xyz": "O 0.89 -1.15 0.19; O 0.04 1.16 -0.92; O -1.25 0.24 1.10; Si -0.70 0.15 2.70; Si -2.53 1.15 0.37; Si 1.10 1.62 -2.02; H -2.57 0.60 -1.00; O 0.57 1.14 2.75; Si 1.57 -2.58 0.31; H 3.06 0.07 0.34; O 1.72 0.31 -2.74; O -0.24 -1.36 3.00; H -1.10 3.11 0.53; O 1.80 2.86 1.20"}, "highest_top": {"distance_from_the_lowest_site_Å": 8.7, "film's_bonds_changed_since_then": {"broken": {"Si–H": 1}, "made": {"Si–O": 2}}, "neighbours_Å": "H 1.34, O 1.57, O 1.66", "guest's_Bader_charge_e": 1.73, "cell's_moment_μB": 0, "highest_filled_level": {"over_the_film's_valence_edge_eV": 0.77, "share_on_the_guest": 0.11}, "film's_strain_energy_eV": 8.64, "atoms_within_3.6_Å_of_the_guest_xyz": "H -0.52 0.07 1.23; O 0.69 1.15 -0.81; O -0.42 -1.34 -0.89; O 2.60 -0.06 0.06; Si 2.15 0.42 -1.64; Si 0.30 2.73 -0.36; Si -1.78 -2.11 -0.18; Si 0.83 -2.25 -1.61; O 1.98 -1.22 -1.96; O -2.90 -0.94 -0.12; H -1.40 2.35 1.35; H -2.12 2.20 -0.25; C -1.39 2.76 0.35; O -1.35 -2.67 1.25; O 2.25 -0.19 2.62; Si 3.09 -0.81 1.36; O 1.15 -3.33 -0.46; O 1.45 0.81 -3.15; O 1.39 3.24 0.71"}, "hops": [{"top_eV": 1.41, "top_is": "the highest point of a pull or a band, as no saddle converged", "neighbours_at_the_top_Å": "O 1.44, O 1.46", "next_site_eV": 0.28, "neighbours_there_Å": "O 1.48, O 1.49, O 1.73", "guest_moves_Å": 1.1, "film's_largest_move_Å": 2.3}, {"top_eV": 1.6, "neighbours_at_the_top_Å": "O 1.46, H 1.61, O 1.66, O 1.78", "next_site_eV": 0.49, "neighbours_there_Å": "H 1.36, O 1.48, O 1.73", "guest_moves_Å": 2.2, "film's_largest_move_Å": 3.5, "lesser_sites_passed": 1}, {"top_eV": 1.39, "top_is": "the highest point of a pull or a band, as no saddle converged", "neighbours_at_the_top_Å": "H 1.33, O 1.46", "next_site_eV": 0.76, "neighbours_there_Å": "H 1.36, O 1.47, O 1.74", "guest_moves_Å": 3.7, "film's_largest_move_Å": 4.4, "lesser_sites_passed": 2}, {"top_eV": 1.31, "top_is": "the highest point of a pull or a band, as no saddle converged", "neighbours_at_the_top_Å": "H 1.33, O 1.42", "next_site_eV": 0.88, "neighbours_there_Å": "H 1.37, O 1.47, O 1.74", "guest_moves_Å": 5.7, "film's_largest_move_Å": 5.9, "lesser_sites_passed": 2}, {"top_eV": 2.77, "neighbours_at_the_top_Å": "H 1.34, O 1.57, O 1.66", "next_site_eV": 1.14, "neighbours_there_Å": "H 1.36, O 1.48, O 1.71", "guest_moves_Å": 5.5, "film's_largest_move_Å": 7.7, "lesser_sites_passed": 3}, {"top_eV": 1.68, "neighbours_at_the_top_Å": "H 1.33, O 1.46, O 2.13", "next_site_eV": 1.63, "neighbours_there_Å": "H 1.34, O 1.51, O 1.76", "guest_moves_Å": 2.2, "film's_largest_move_Å": 2.3, "lesser_sites_passed": 1}], "film's_bonds_changed_at_the_end": {"broken": {"Si–H": 1, "Si–O": 1}, "made": {"Si–O": 2}}, "lasting_change_in_the_film_eV": -5.41}}, "cell 2": {"search": "6 paths that a learned potential proposed, 608 pulls (112 of them drawing together atoms of the film that had lost a bond) and 25 bands met 352 sites and 47 converged saddles, in 40,499 force calls, of which the last 7,791 gained little or nothing.", "barrier_eV": {"r²SCAN": 2.75, "r²SCAN+rVV10": 2.68, "PBEsol": 2.73, "HSE06": 2.87, "DD-PBE0": 2.94}, "r²SCAN": {"lowest_site": {"film's_bonds_changed": {"broken": {"Si–O": 2, "C–H": 1}, "made": {"Si–C": 1, "Si–H": 1}}, "neighbours_Å": "O 1.47, O 1.49, O 1.68", "guest's_Bader_charge_e": 1.76, "cell's_moment_μB": 0, "highest_filled_level": {"over_the_film's_valence_edge_eV": 0.37, "share_on_the_guest": 0.02}, "film's_strain_energy_eV": 9.4, "atoms_within_3.6_Å_of_the_guest_xyz": "O -0.63 0.82 1.05; O 1.19 0.13 -0.89; O -0.74 -1.48 -0.28; Si -0.20 2.00 2.03; Si -1.11 -1.80 -1.92; H 1.51 -1.58 1.86; Si -0.38 -2.74 0.79; Si 2.34 1.18 -1.27; H -0.85 0.50 -2.78; H -0.01 -1.33 2.75; C 0.58 -2.06 2.20; C -1.67 -0.21 -2.69; H -2.46 0.25 -2.10; O 1.40 1.93 2.31; H 1.20 -1.81 -2.54; O 1.92 2.67 -0.76"}, "highest_top": {"distance_from_the_lowest_site_Å": 10.4, "film's_bonds_changed_since_then": {"broken": {"Si–C": 1, "Si–H": 1}, "made": {"Si–O": 2}}, "neighbours_Å": "H 1.34, C 1.68", "guest's_Bader_charge_e": 1.7, "cell's_moment_μB": 0, "highest_filled_level": {"over_the_film's_valence_edge_eV": 0.47, "share_on_the_guest": 0.2}, "film's_strain_energy_eV": 6.1, "atoms_within_3.6_Å_of_the_guest_xyz": "H -1.04 -0.83 -0.03; C 1.44 0.76 -0.40; H 2.12 0.02 -0.83; H 1.30 1.52 -1.18; H 1.96 1.24 0.43; H -1.47 1.63 -1.09; H -0.55 -0.17 -2.45; O -1.14 0.67 2.43; H 1.73 -1.64 1.60; H -1.61 2.77 0.26; C -2.14 2.33 -0.59; H -1.41 -2.87 0.42; H 2.88 -0.30 1.71; C -0.40 0.37 -3.40; H -0.10 1.39 -3.18; O 0.90 2.32 2.50; C 2.56 -1.23 2.18"}, "hops": [{"top_eV": 0.87, "neighbours_at_the_top_Å": "O 1.45, O 1.49, O 2.04", "next_site_eV": 0.0, "neighbours_there_Å": "O 1.47, O 1.49, O 1.68", "guest_moves_Å": 0.0, "film's_largest_move_Å": 1.8, "lesser_sites_passed": 1}, {"top_eV": 1.91, "neighbours_at_the_top_Å": "O 1.45, O 1.60, H 1.82, C 1.83", "next_site_eV": 1.06, "neighbours_there_Å": "O 1.42, C 1.68", "guest_moves_Å": 2.8, "film's_largest_move_Å": 3.0, "lesser_sites_passed": 2}, {"top_eV": 2.52, "top_is": "the highest point of a pull or a band, as no saddle converged", "neighbours_at_the_top_Å": "H 1.34, C 1.66", "next_site_eV": 2.15, "neighbours_there_Å": "H 1.37, C 1.72, O 1.78", "guest_moves_Å": 4.3, "film's_largest_move_Å": 3.5}, {"top_eV": 2.73, "neighbours_at_the_top_Å": "H 1.36, C 1.71, O 1.74", "next_site_eV": 2.15, "neighbours_there_Å": "H 1.38, C 1.71, O 1.78", "guest_moves_Å": 0.9, "film's_largest_move_Å": 3.5, "lesser_sites_passed": 2}, {"top_eV": 2.72, "top_is": "the highest point of a pull or a band, as no saddle converged", "neighbours_at_the_top_Å": "H 1.34, C 1.67", "next_site_eV": 2.38, "neighbours_there_Å": "H 1.36, C 1.71, O 1.73", "guest_moves_Å": 4.8, "film's_largest_move_Å": 5.0, "lesser_sites_passed": 5}, {"top_eV": 2.75, "neighbours_at_the_top_Å": "H 1.34, C 1.68", "next_site_eV": 2.4, "neighbours_there_Å": "H 1.36, O 1.71, C 1.72", "guest_moves_Å": 5.5, "film's_largest_move_Å": 5.8, "lesser_sites_passed": 2}], "film's_bonds_changed_at_the_end": {"broken": {"Si–C": 1, "Si–H": 1}, "made": {"Si–O": 2}}, "lasting_change_in_the_film_eV": -6.23}}, "cell 3": {"search": "7 paths that a learned potential proposed, 420 pulls (56 of them drawing together atoms of the film that had lost a bond) and 18 bands met 307 sites and 34 converged saddles, in 32,303 force calls, of which the last 4,698 gained little or nothing.", "barrier_eV": {"r²SCAN": 3.12, "r²SCAN+rVV10": 3.18, "PBEsol": 2.6, "HSE06": 3.0, "DD-PBE0": 3.17}, "r²SCAN": {"lowest_site": {"film's_bonds_changed": {"broken": {"Si–O": 1, "C–H": 3}, "made": {"Si–C": 1, "C–H": 2}}, "neighbours_Å": "H 1.36, O 1.48, O 1.82", "guest's_Bader_charge_e": 1.73, "cell's_moment_μB": 0, "highest_filled_level": {"over_the_film's_valence_edge_eV": 1.46, "share_on_the_guest": 0.13}, "film's_strain_energy_eV": 7.26, "atoms_within_3.6_Å_of_the_guest_xyz": "H -0.04 -1.11 -0.79; O 0.05 1.46 -0.20; O -0.62 -0.30 1.69; O 1.82 -0.08 1.39; Si 0.73 0.16 2.59; Si -2.26 -0.41 1.85; Si 0.53 2.72 -1.05; O -2.91 0.92 1.26; O 3.20 0.40 -0.82; O -2.72 -1.69 0.99; Si 3.31 0.04 0.73; H 0.15 2.51 2.27; H -0.48 0.27 -3.39; O 1.84 2.36 -1.97"}, "highest_top": {"distance_from_the_lowest_site_Å": 7.4, "film's_bonds_changed_since_then": {"broken": {"Si–O": 1}, "made": {"Si–O": 1}}, "neighbours_Å": "O 1.46, H 1.73, O 1.81", "guest's_Bader_charge_e": 1.72, "cell's_moment_μB": 0, "highest_filled_level": {"over_the_film's_valence_edge_eV": 2.32, "share_on_the_guest": 0.11}, "film's_strain_energy_eV": 9.03, "atoms_within_3.6_Å_of_the_guest_xyz": "O -1.29 0.47 0.49; H 0.84 -1.33 -0.72; O 1.19 0.96 -0.98; Si 0.88 -0.26 -2.15; O -0.71 -0.49 -2.26; O 2.14 0.85 1.33; Si -2.64 1.01 -0.24; Si 2.57 1.39 -0.14; H 0.94 -3.02 0.34; C 1.93 -1.73 -1.95; H 2.59 -1.65 -1.10; O -3.11 0.01 -1.47; H 1.29 -2.62 -1.90; H -1.54 2.79 -1.56; Si -2.26 -0.48 -2.75"}, "hops": [{"top_eV": 2.52, "neighbours_at_the_top_Å": "H 1.34, O 1.62, O 1.65", "next_site_eV": 0.93, "neighbours_there_Å": "H 1.34, O 1.55, O 1.59", "guest_moves_Å": 4.3, "film's_largest_move_Å": 4.4, "lesser_sites_passed": 1}, {"top_eV": 1.82, "neighbours_at_the_top_Å": "H 1.34, O 1.46", "next_site_eV": 0.1, "neighbours_there_Å": "H 1.36, O 1.46, O 1.70", "guest_moves_Å": 1.7, "film's_largest_move_Å": 1.6, "lesser_sites_passed": 1}, {"top_eV": 1.06, "top_is": "a site with next to no barrier beside it", "neighbours_at_the_top_Å": "H 1.33, O 1.42", "next_site_eV": 0.73, "neighbours_there_Å": "H 1.36, O 1.48, O 1.81", "guest_moves_Å": 4.0, "film's_largest_move_Å": 4.8, "lesser_sites_passed": 2}, {"top_eV": 3.12, "top_is": "the highest point of a pull or a band, as no saddle converged", "neighbours_at_the_top_Å": "O 1.46, H 1.73, O 1.81", "next_site_eV": 0.66, "neighbours_there_Å": "O 1.47, O 1.53, O 1.80", "guest_moves_Å": 2.1, "film's_largest_move_Å": 2.7}, {"top_eV": 2.35, "neighbours_at_the_top_Å": "H 1.36, O 1.52, O 1.70", "next_site_eV": 1.03, "neighbours_there_Å": "H 1.35, O 1.46, O 1.83", "guest_moves_Å": 1.7, "film's_largest_move_Å": 4.9, "lesser_sites_passed": 1}], "film's_bonds_changed_at_the_end": {"broken": {"Si–O": 2}, "made": {"Si–O": 2}}, "lasting_change_in_the_film_eV": 0.83}}}, "doubts": ["Some of these results are doubtful; see the notes after them."], "notes_on_the_results": {"doubts": ["The highest top in cell 3 is the highest point of a pull or a band, as no saddle converged, so it's rough.", "In cell 3 the guest leaves the film damaged, so a lower way probably exists, which may be a collective one."]}, "run_times": ["further relaxations at one charge, in r²SCAN at the searches' cutoff, in our DFT code, 3 runs (145 atoms): 1,252 to 2,144 s each on 8 vCPUs (AMD EPYC).", "a stretch of the search for hops, in r²SCAN at the searches' cutoff, in our DFT code, 13 runs (145 atoms): 3,899 to 8,578 s each on 16 vCPUs (AMD EPYC, AMD EPYC 9755, Intel Xeon, Intel Xeon 6975P-C, Intel Xeon Platinum 8488C).", "searches for saddles and their ends with a learned potential, and not DFT, 6 runs (145 atoms): 995 to 1,120 s each on one shared H100.", "saddles from proposed paths, in r²SCAN at the searches' cutoff, in our DFT code, 3 runs (145 atoms): 5,339 to 6,727 s each on 8 vCPUs (AMD EPYC, AMD EPYC 9755).", "a stretch of the search for hops, in r²SCAN at the searches' cutoff, in our DFT code, 3 runs (145 atoms): 1,398 to 2,362 s each on one H100.", "single points in r²SCAN, with the search for lower states, in our DFT code, 12 runs (144 to 145 atoms): 216 to 1,546 s each on 8 vCPUs (AMD EPYC 9755, Intel Xeon 6975P-C, Intel Xeon Platinum 8488C).", "single points in r²SCAN, then r²SCAN+rVV10, then PBEsol, with the search for lower states, in our DFT code, 7 runs (145 atoms): 103 to 132 s each on 8 vCPUs (AMD EPYC 9755, Intel Xeon 6975P-C).", "single points in HSE06, then DD-PBE0, with the search for lower states, in our DFT code, 7 runs (145 atoms): 17 to 27 s each on one H100.", "relaxations of the film with the guest taken out, in r²SCAN at the searches' cutoff, in our DFT code, 3 runs (144 atoms): 468 to 857 s each on 4 vCPUs (AMD EPYC 9755).", "bands that could complete a lower chain, in r²SCAN at the searches' cutoff, in our DFT code, 2 runs (145 atoms): 24 to 37 s each on one H100."]}